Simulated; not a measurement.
{"film": "amorphous In–Ga–Zn oxide (In:Ga:Zn = 3:1:1)", "defect": "an oxygen vacancy", "method": "Plane-wave PAW DFT in VASP 6.6.1, with the potentials In_d, Ga_d_GW, Zn, O and H, at 450 eV, in a periodic amorphous cell of about 72 metal atoms, made self-consistent at the one k-point (¼, ¼, ¼). Each run begins with a rough one in PBEsol, which in a charged cell gives a BRMIX warning, as it starts from neutral atoms. Every run is a single point at a structure that r²SCAN relaxed in our DFT code, in a cell that a learned potential had quenched. A defect's structure is a minimum from a search about one site. It needn't be the lowest there, nor its charge the stable one. The cell has one defect for about 100 O, and a uniform background cancels any charge. Its O are matched to the perfect film's by the least movement, which also names any vacant site, and a distance from the defect is from the nearest of that site and its H. r²SCAN and LAK are meta-GGAs, and HSE06 is a screened hybrid. A quadrupole coupling, as NMR sees it, is C_Q = eQV_zz/h, where V_zz is the largest principal value in size of the electric field gradient at the nucleus, with the atoms at rest and no spin. η is that tensor's asymmetry, from 0 to 1, and near 1 the sign of C_Q means little. Q is 2.85783 for ²H, −25.58 for ¹⁷O, 772 for ¹¹⁵In, 107 for ⁷¹Ga and 122 for ⁶⁷Zn, in mb (Pyykkö, Mol. Phys. 116, 1328, 2018), the last good to 8%. The cores are frozen, so their polarisation is left out. The atoms described are any H, any hydroxyl's O, the nearest metal to any H on metal and, where electrons are trapped, the nearby metal or pair of metals whose spheres gain most s electrons in r²SCAN. Beside an H, those must also match the metals that hold the electrons in our DFT code. If that leaves no O or no metal, the most changed one is added, which is that within 4 Å whose 1s level the defect moves most, up or down. In, Ga and Zn count as bonded to O within 2.65, 2.35 and 2.5 Å, and to H within 2.45, 2.2 and 2.25, and H to O within 1.3.", "film's_making": "The film is modelled by 8 cubic, periodic and stoichiometric cells of 168 atoms, with no surface and no hydrogen of their own. A learned potential cooled each from a melt, at 10 K/ps from 1,900 to 700 K, at no pressure. r²SCAN relaxed the cells to zero pressure, though a cube keeps a shear stress of about 1 GPa, and aged them: it put a vacancy (neutral, and +2) or a proton at each O, or a hydride beside each metal atom, relaxed, undid that and relaxed again, and kept any form that was over 0.04 eV lower with no O–O or metal–metal bond. A wider search can still find lower ones. A sputtered or ALD film isn't made so, and its structure may differ.", "known_errors": "Against PySCF's r²SCAN with all electrons in 11 small molecules, the gradients at In, Ga and Zn were on average 10 to 12% too small with the usual potentials, and 2 to 4% with semicore ones, which free the next s and p shells. With either they were about 4% too small at O, and 3% too large at H. In four cells of amorphous InGaZnO₄, semicore potentials raised In's by 10%, Ga's by 9% and Zn's by 4%. No value here is corrected for that. In five defects' cells with the usual potentials, a cutoff of 600 eV or four k-points moved an element's in r²SCAN by under 1% on average. No larger cell was tried, and no second code has repeated a film.", "lab_check": "Against seven measured couplings of Zn, Ga and O in crystalline oxides and hydroxides, r²SCAN's median miss was 20%, which misses our bar of 15%, LAK's 20% and HSE06's 18%. r²SCAN's were 20 to 26% too small at three Ga, 43% at the one Zn, and up to 17% too large at three O. With semicore potentials, which we tried afterwards, its median miss was 18%. We found none at In or H, or in a film.", "series": "Quadrupole couplings: oxygen vacancies in amorphous In–Ga–Zn oxide (In:Ga:Zn = 3:1:1)", "cell": {"name": "cell 8, site 123, from a later search", "atoms_with_no_defect": "In42 Ga14 Zn14 O98", "side_Å": 12.97, "film's_density_g/cm³": 6.27}, "charge": "+2", "metals_about_the_vacant_site_in_the_perfect_film": "InGaZn", "atoms_within_4_Å_of_the_defect_or_described_below,_by_their_numbers_in_this_cell,_xyz_in_Å": "the vacant site: 0.00 0.00 0.00; In 26: -1.26 0.68 1.48; Ga 53: 1.20 -1.70 0.13; O 166: 2.16 -0.12 -0.13; O 151: -1.99 0.79 -0.53; O 86: 0.52 -0.03 2.31; Zn 61: 1.63 1.33 -1.14; O 117: 0.27 -1.89 -1.50; O 137: 0.72 0.78 -2.77; O 130: -2.19 -1.24 1.67; O 136: 0.32 -2.75 1.38; O 126: -0.99 2.81 1.01; In 2: -3.03 -1.09 -0.36; Ga 47: 1.01 -1.01 -2.98; O 138: 0.83 3.08 -1.03; In 12: -1.50 2.78 -1.30; O 77: 2.16 2.55 1.39; Ga 45: 0.71 3.47 0.79; O 164: 2.88 -2.48 0.37; In 4: 2.27 1.11 2.89; O 157: -2.59 -1.34 -2.56; In 25: -0.06 -1.63 3.52", "nuclei": [{"nucleus": "¹⁷O of atom 166", "is": "the most changed O within 4 Å", "neighbours_(and_how_many_O_each_metal_has)": "Zn at 1.84 Å (4 O), Ga at 1.87 Å (4 O), In at 2.16 Å (6 O)", "from_the_defect_Å": 2.16, "in_the_perfect_film": "Zn at 1.87 Å (4 O), Ga at 1.92 Å (6 O), In at 2.03 Å (6 O)", "moved_from_there_Å": 1.4, "in_the_perfect_film_in_r²SCAN": {"C_Q_MHz": 4.68, "η": 0.34}, "C_Q_MHz": {"r²SCAN": 3.98, "LAK": 3.78, "HSE06": 4.13}, "η": {"r²SCAN": 0.7, "LAK": 0.74, "HSE06": 0.69}}, {"nucleus": "⁶⁷Zn of atom 61", "is": "the most changed metal within 4 Å", "neighbours": "O at 1.84, 1.93, 1.94 and 2.10 Å; nearest metal Ga at 2.89 Å", "from_the_defect_Å": 2.39, "in_the_perfect_film": "O at 1.87, 1.95, 1.96 and 1.98 Å; nearest metal Ga at 2.94 Å", "moved_from_there_Å": 0.45, "in_the_perfect_film_in_r²SCAN": {"C_Q_MHz": -14.7, "η": 0.5}, "C_Q_MHz": {"r²SCAN": 29.3, "LAK": 29.6, "HSE06": -30.1}, "η": {"r²SCAN": 0.97, "LAK": 0.96, "HSE06": 0.97}}], "other_atoms_within_4_Å": {"columns": "the atom (and its neighbours), its distance from the defect in Å, C_Q in MHz in the perfect film in r²SCAN, the same here in r²SCAN, LAK and HSE06, and η here in r²SCAN", "rows": ["In 26 (5 O) 2.06 -244 136 133 145 0.49", "Ga 53 (4 O) 2.08 -18.3 26.9 27.0 27.8 0.53", "O 151 (In3, was In4) 2.21 -3.00 5.36 4.89 5.70 0.61", "O 86 (In3) 2.37 5.85 4.95 4.60 5.23 0.20", "O 117 (InGa2) 2.43 6.10 5.61 5.19 5.87 0.53", "O 137 (InGaZn) 2.96 -3.69 -3.32 -3.14 -3.48 0.66", "O 130 (In4) 3.02 4.26 3.23 2.98 3.46 0.87", "O 136 (In3Ga) 3.09 3.22 3.26 3.07 3.41 0.94", "O 126 (In2Ga2) 3.14 1.73 -2.03 -1.96 -2.09 0.66", "In 2 (5 O) 3.24 -165 -145 -143 -152 0.85", "Ga 47 (4 O) 3.30 14.8 14.7 14.7 15.1 0.73", "O 138 (InGa2Zn) 3.35 2.74 1.91 1.85 1.97 0.95", "In 12 (6 O) 3.42 -239 140 140 150 0.99", "O 77 (InGa2) 3.62 5.79 5.23 4.88 5.46 0.40", "Ga 45 (4 O) 3.63 14.7 16.7 16.8 17.4 0.45", "O 164 (In3GaZn, was InGaZn) 3.82 4.40 -2.66 -2.56 -2.73 0.94", "In 4 (5 O) 3.84 88 -121 -119 -127 0.35", "O 157 (In4) 3.88 3.12 -3.42 -3.23 3.65 0.99", "In 25 (5 O) 3.88 251 -201 -199 -211 0.93"]}, "run_times": ["r²SCAN ground state, with core levels and field gradients, in VASP, 2 runs (167 to 168 atoms): 388 to 690 s each on 16 vCPUs (AMD EPYC).", "LAK ground state, with core levels and field gradients, in VASP (167 atoms): 828 s on 16 vCPUs (Intel Xeon).", "HSE06 ground state, with core levels and field gradients, in VASP (167 atoms): 3,130 s on 16 vCPUs (Intel Xeon)."]}